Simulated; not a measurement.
{"formula": "Ca3Zn3Te2O12", "space_group": "Ia-3d", "property": "phonon spectrum", "method": {"name": "harmonic phonons by finite displacements in r²SCAN", "program": "The DFT code for the forces and phonopy 4.13 for the interpolation, with our own scripts for the force constants and sums", "known_error": "In our tests of r²SCAN on insulators without moments, the highest optical frequency at Γ, without any longitudinal shift, was typically 1.3% from the measured one (91 crystals) and the entropy at 298 K 1.2% (62), with nine in ten within about 6 and 4%, but one soft polar mode was 30% too low."}, "notes": ["The force constants are from frozen waves at 2 distinct wavevectors, on a superlattice that is at least 12 Å across.", "The LO–TO splitting is from Born charges and ε∞ found by perturbation theory with r²SCAN.", "The sums over the modes are given whether or not the crystal survives to each temperature, and leave out anharmonicity and thermal expansion.", "An instability between the calculated wavevectors could be missed, as could a weak one to a uniform strain.", "The Debye temperature is that of a Debye spectrum with the same mean frequency, and can lie far from the usual one, which rests on the sound waves.", "The dispersion's lines are in the reciprocal axes of the conventional cell, and run from Γ up to the wave that doubles the primitive cell. A point with * is interpolated, which is least sure for the lowest branches, and can make a real mode imaginary. At ζ = 0 the longitudinal modes have their shift for that direction. Only the lowest and the highest modes are listed, and … stands for the rest.", "The values leave out spin–orbit coupling.", "The remaining notes are on the crystal's structure and ground state.", "The gap in r²SCAN is typically 20 to 30% too narrow, by our tests."], "structure": {"cell": {"a": 12.575}, "sites": [["Ca", "24c", 0.125, 0, 0.25], ["Zn", "24d", 0.375, 0, 0.25], ["Te", "16a", 0, 0, 0], ["O", "96h", 0.0268, 0.0499, 0.6429]], "relaxed_in": "r²SCAN", "starting_structure": "a measured one from the Crystallography Open Database"}, "values": {"has_imaginary_modes": false, "highest_frequency_cm-1": 757, "optical_frequencies_at_gamma_cm-1": [83, 83, 83, 88, 88, 88, 97, 97, 97, 100, 114, 114, 123, 123, 128, 128, 128, 130, 130, 130, 134, 134, 134, 135, 135, 135, 139, 139, 139, 148, 148, 148, 151, 151, 151, 153, 153, 153, 164, 164, 164, 166, 166, 166, 168, 168, 168, 168, 170, 177, 177, 177, 180, 180, 180, 182, 182, 189, 189, 189, 195, 201, 201, 201, 201, 208, 208, 208, 213, 213, 213, 219, 219, 219, 220, 220, 220, 226, 228, 228, 230, 230, 230, 242, 242, 242, 242, 250, 250, 256, 256, 257, 257, 257, 259, 259, 259, 265, 265, 265, 278, 278, 278, 287, 293, 293, 293, 295, 296, 296, 296, 303, 303, 313, 313, 313, 313, 313, 313, 321, 330, 330, 330, 332, 332, 360, 360, 367, 367, 367, 370, 370, 370, 381, 381, 381, 400, 400, 400, 400, 400, 400, 402, 402, 403, 403, 411, 411, 411, 415, 415, 415, 425, 425, 425, 426, 426, 426, 426, 426, 426, 432, 432, 434, 444, 444, 444, 457, 457, 459, 459, 459, 461, 466, 466, 466, 470, 470, 470, 471, 471, 496, 496, 496, 498, 521, 521, 521, 570, 609, 609, 609, 617, 617, 617, 626, 626, 626, 632, 632, 632, 636, 636, 636, 650, 650, 653, 653, 653, 659, 659, 674, 674, 674, 703, 703, 703, 705, 705, 705, 713, 713, 725, 744, 744, 747, 747, 747, 747, 753, 753, 753, 753, 753, 753, 755, 757], "frequencies_at_zone_boundary_cm-1": {"H": [77, 77, 77, 77, 77, 77, 78, 78, 78, 78, 99, 99, 122, 122, 122, 122, 122, 122, 133, 133, 133, 133, 134, 134, 134, 134, 134, 134, 139, 139, 147, 147, 147, 147, 147, 147, 156, 156, 156, 156, 156, 156, 156, 156, 156, 156, 159, 159, 174, 174, 174, 174, 178, 178, 178, 178, 178, 178, 179, 179, 192, 192, 192, 192, 192, 192, 202, 202, 202, 202, 202, 202, 216, 216, 218, 218, 218, 218, 218, 218, 225, 225, 225, 225, 225, 225, 232, 232, 232, 232, 249, 249, 249, 249, 249, 249, 271, 271, 280, 280, 280, 280, 280, 280, 293, 293, 293, 293, 293, 293, 294, 294, 306, 306, 306, 306, 312, 312, 312, 312, 312, 312, 323, 323, 323, 323, 323, 323, 374, 374, 374, 374, 378, 378, 378, 378, 378, 378, 388, 388, 388, 388, 388, 388, 400, 400, 400, 400, 413, 413, 413, 413, 413, 413, 420, 420, 420, 420, 420, 420, 435, 435, 435, 435, 435, 435, 442, 442, 442, 442, 449, 449, 461, 461, 461, 461, 461, 461, 475, 475, 475, 475, 475, 475, 496, 496, 527, 527, 527, 527, 527, 527, 611, 611, 611, 611, 628, 628, 628, 628, 628, 628, 633, 633, 633, 633, 646, 646, 646, 646, 646, 646, 675, 675, 675, 675, 675, 675, 700, 700, 732, 732, 732, 732, 732, 732, 744, 744, 744, 744, 744, 744, 745, 745, 753, 753, 753, 753, 753, 753]}, "dispersion_cm-1": {"(ζ, 0, 0)": {"ζ = 0": [0, 0, 0, 83, 83, 83, 88, 88, 88, 97, 97, 97, 100, 114, 114, 123, 123, 128, 128, 128, 130, 130, 130, 134, 134, 134, 135, 135, 135, 139, 139, 139, 148, 148, 148, "…", 747, 747, 747, 753, 753, 753, 753, 753, 753, 755, 756], "ζ = 1/2*": [44, 44, 75, 83, 83, 84, 85, 85, 93, 93, 99, 99, 101, 106, 113, 113, 114, 120, 129, 130, "…", 751, 753, 753, 754, 755, 756], "ζ = 1": [77, 77, 77, 77, 77, 77, 78, 78, 78, 78, 99, 99, 122, 122, 122, 122, 122, 122, 133, 133, 133, 133, 134, 134, 134, 134, 134, 134, 139, 139, 147, 147, 147, 147, 147, 147, 156, 156, 156, 156, 156, 156, 156, 156, 156, 156, 159, 159, 174, 174, 174, 174, 178, 178, 178, 178, 178, 178, 179, 179, 192, 192, 192, 192, 192, 192, "…", 700, 700, 732, 732, 732, 732, 732, 732, 744, 744, 744, 744, 744, 744, 745, 745, 753, 753, 753, 753, 753, 753]}, "(ζ, ζ, 0)": {"ζ = 0": [0, 0, 0, 83, 83, 83, 88, 88, 88, 97, 97, 97, 100, 114, 114, 123, 123, 128, 128, 128, 130, 130, 130, 134, 134, 134, 135, 135, 135, 139, 139, 139, 148, 148, 148, "…", 747, 747, 747, 753, 753, 753, 753, 753, 753, 755, 756], "ζ = 1/4*": [32, 34, 56, 79, 87, 87, 87, 90, 91, 92, 98, 100, 100, 107, 108, "…", 753, 754, 754, 755, 756], "ζ = 1/2*": [58, 58, 67, 67, 90, 90, 91, 91, 96, 96, 99, 99, 104, 104, 109, 109, 117, 117, 123, 123, 128, 128, 134, 134, 134, 134, 136, 136, 137, 137, "…", 746, 746, 751, 751, 753, 753, 754, 754, 756, 756]}, "(ζ, ζ, ζ)": {"ζ = 0": [0, 0, 0, 83, 83, 83, 88, 88, 88, 97, 97, 97, 100, 114, 114, 123, 123, 128, 128, 128, 130, 130, 130, 134, 134, 134, 135, 135, 135, 139, 139, 139, 148, 148, 148, "…", 747, 747, 747, 753, 753, 753, 753, 753, 753, 755, 756], "ζ = 1/2*": [75, 75, 75, 75, 81, 81, 81, 81, 101, 101, 101, 101, 110, 110, 110, 110, 113, 113, 113, 113, 132, 132, 132, 132, 133, 133, 133, 133, 137, 137, 137, 137, 145, 145, 145, 145, 157, 157, 157, 157, 163, 163, 163, 163, 165, 165, 165, 165, 173, 173, 173, 173, 173, 173, 173, 173, 183, 183, 183, 183, "…", 728, 728, 728, 728, 732, 732, 732, 732, 741, 741, 741, 741, 753, 753, 753, 753, 755, 755, 755, 755], "ζ = 1": [77, 77, 77, 77, 77, 77, 78, 78, 78, 78, 99, 99, 122, 122, 122, 122, 122, 122, 133, 133, 133, 133, 134, 134, 134, 134, 134, 134, 139, 139, 147, 147, 147, 147, 147, 147, 156, 156, 156, 156, 156, 156, 156, 156, 156, 156, 159, 159, 174, 174, 174, 174, 178, 178, 178, 178, 178, 178, 179, 179, 192, 192, 192, 192, 192, 192, "…", 700, 700, 732, 732, 732, 732, 732, 732, 744, 744, 744, 744, 744, 744, 745, 745, 753, 753, 753, 753, 753, 753]}}, "density_of_states": {"bin_width_cm-1": 40, "percent_of_modes": [0, 2, 6, 10, 10, 9, 6, 8, 2, 7, 10, 7, 2, 1, 0, 6, 4, 2, 8]}, "mean_frequency_cm-1": 360, "mean_frequency_by_element_cm-1": {"Ca": 212, "Zn": 199, "Te": 260, "O": 453}, "debye_temperature_of_the_mean_frequency_K": 690, "widest_gap_cm-1": 39, "branch_groups": [{"branches": 128, "range_cm-1": [0, 332], "kinetic_energy_percent": {"O": 35, "Ca": 27, "Zn": 25, "Te": 13}}, {"branches": 64, "range_cm-1": [360, 570], "kinetic_energy_percent": {"O": 85}}, {"branches": 48, "range_cm-1": [609, 757], "kinetic_energy_percent": {"O": 95}}], "zero_point_energy_meV_per_atom": 66.9, "vibrational_free_energy_meV_per_atom": {"50 K": 67, "100 K": 65, "200 K": 57, "298 K": 41, "600 K": -44, "1000 K": -212}, "vibrational_entropy_J_per_K_mol_atoms": {"50 K": 1.0, "100 K": 4.3, "200 K": 12.2, "298 K": 19.0, "600 K": 34.0, "1000 K": 46.1}, "isochoric_heat_capacity_J_per_K_mol_atoms": {"50 K": 2.5, "100 K": 7.7, "200 K": 15.1, "298 K": 19.0, "600 K": 23.1, "1000 K": 24.2}, "isochoric_specific_heat_at_298_K_J_per_g_K": 0.499, "mean_on_site_force_constant_N_per_m": {"Ca": 119, "Zn": 202, "Te": 738, "O": 227}, "rms_displacement_along_one_axis_at_298_K_Å": {"Ca": 0.08, "Zn": 0.077, "Te": 0.057, "O": 0.08}, "rms_displacement_along_one_axis_at_0_K_Å": {"Ca": 0.047, "Zn": 0.041, "Te": 0.028, "O": 0.055}}, "ground_state": {"method": "r²SCAN", "program": "dft", "energy_above_hull_meV_per_atom": 0, "magnetic_order": "none"}, "notes_on_the_results": {"notes": ["The optical frequencies at Γ are without the shift of the longitudinal modes, which takes none above the highest.", "The zone's boundary is listed only where a wave doubles the cell. The softest mode there has 33% of its kinetic energy on Te, 33% on Zn, 21% on O and 13% on Ca. Zn moves furthest."]}, "run_times": {"this_property": ["r²SCAN single point, 19 runs: from 25 s (80 atoms, 32 k-points) to 2.3 min (160 atoms, 16 k-points) on 16 vCPUs (AMD EPYC), summing to 25 min.", "r²SCAN DFPT permittivity and Born charges with their ground state (80 atoms, 3×3×3 k-mesh, further k-points of its own for the field's response): 63 s on 16 vCPUs (AMD EPYC).", "phonopy, phonon spectrum and thermal properties from given force constants (80 atoms): 14 s on 4 vCPUs (Intel Xeon).", "phonopy, phonon density of states from given force constants (80 atoms): 4 s on 4 vCPUs (Intel Xeon).", "phonopy, phonon dispersion from given force constants (80 atoms): 3 s on 4 vCPUs (Intel Xeon).", "Together these used 6.9 vCPU-hours."]}}